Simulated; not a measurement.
{"guest": "O", "face": "Co(0001)", "about": "O on the face and between the atoms under it. That bears on whether it gathers at the face of a growing film of Co, or is buried in it.", "coverage": "7 O atoms in the cell, or 14.7 on each nm². One goes under the face while the others stay on their sites.", "method": "Plane-wave PAW DFT in VASP 6.6.1, with its usual datasets at 450 eV. rev-vdW-DF2 made the structures, from the proposals of the learned potential PET-MAD. RPBE, BEEF-vdW and r²SCAN+rVV10 are single points on those, with all lengths scaled to each one's own lattice. The face is an ideal one, in a small cell with no other defect, and energies are electronic unless they say otherwise. The slab is Co54, 10.0 Å thick with its lowest 18 atoms held, in a cell of 0.48 nm² by 23.5 Å. Its k-mesh is 3×3 for structures and 5×5 for energies, which are extrapolated from a Gaussian smearing of 0.2 eV, and have a dipole correction. The slab is a ferromagnet in every run, and rev-vdW-DF2's nonlocal term has its form for spin. Against rev-vdW-DF2's, lengths are +1.7% in RPBE, +1.2% in BEEF-vdW, -0.2% in r²SCAN+rVV10. A depth is measured from the surface that a ball of radius 4 Å traces as it rolls over the film's nuclei. An atom is on the face where that is negative, shallow down to 2.15 Å, and deep from there to 4.3 Å.", "search": "PET-MAD relaxed 64 layers on the lone atom's sites, and DFT 3 of them. The layer is the lowest whose atoms all stay apart and on the face. The atom that goes under is PET-MAD's most weakly bound, among those whose removal moves no other by over 0.9 Å, if there are any. PET-MAD relaxed 302 starts of that atom, on the face and under it, and found 53 minima that leave the other atoms on their sites. DFT relaxed the lowest few of each zone, and also started in up to three shallow holes where PET-MAD has no minimum. A zone's state is the lowest that ended there. Any structure in which whole planes of the film had slid was set aside, even if lower, since these values are for the unfaulted film. PET-MAD then tried 96 bands between near minima, and 48 pushes of the atom. A top is the highest saddle that DFT converged on the lowest route that was found between two states, and was followed down on both sides. A route may begin at any site on the face whose depth is less than −0.8 Å, since moves along the face are taken to be easier. A lower state or route may exist, and a hop this near the face needn't have the bulk's barrier.", "known_errors": ["Our check against measurements, mostly quoted ones, had only lone atoms in pure metals, with no halogen and only two on a lattice site. It added the interstitials' zero-point energies. For the deepest H's energy against the enthalpy of solution in the bulk, in 14 cases (H), rev-vdW-DF2 was off by a mean 0.11 eV (24% of their mean size), and by 21% in the changes between them, which met our mark. The first figure is 42% in RPBE, 52% in BEEF-vdW and 23% in r²SCAN+rVV10. For the face's state against the deepest, beside the enthalpy of segregation, in 15 cases (C, S, Si and H), rev-vdW-DF2 was off by a mean 0.29 eV (23% of their mean size), and by 56% in the changes between them, which missed our mark. The first figure is 25% in RPBE, 25% in BEEF-vdW and 30% in r²SCAN+rVV10. Those on a lattice site were off by 0.70 eV (50%) and 0.75 eV (79%), against measurements that we had marked beforehand as weak.", "For the barriers against measured ones, most of which are of diffusion in the bulk and were set beside the inner hop's, in 15 cases (C, H, N and O), rev-vdW-DF2 was off by a mean 0.24 eV (18% of their mean size), and by 34% in the changes between them, which missed our mark. The first figure is 17% in RPBE, 19% in BEEF-vdW and 19% in r²SCAN+rVV10.", "In random samples, the differences between a case's states and tops moved by a mean 0.01 eV (1% of their mean size) and at most 0.10 eV, in 174 cases, with two more k-points each way in rev-vdW-DF2. Lone atoms' formation energies then moved by a mean 0.01 eV (1% of their mean size) and at most 0.14 eV, in 171 cases. The Bader charges' grid wasn't tested.", "Our DFT code, a second code with its own datasets, differed on the energies between states and tops by a mean 0.02 eV (1% of their mean size) and at most 0.14 eV, in 122 cases, and in r²SCAN+rVV10 by a mean 0.02 eV (1% of their mean size) and at most 0.15 eV, in 122 cases. It didn't repeat the formation energies.", "On lattice sites, a larger slab moved those differences in rev-vdW-DF2 by a mean 0.11 eV (13% of their mean size) and at most 0.53 eV, in 18 cases, and the formation energies by a mean 0.09 eV (5% of their mean size) and at most 0.59 eV, in 20 cases.", "Between the atoms, a larger slab moved those differences in rev-vdW-DF2 by a mean 0.08 eV (4% of their mean size) and at most 0.37 eV, in 9 cases, and the formation energies by a mean 0.05 eV (4% of their mean size) and at most 0.20 eV, in 9 cases.", "With three times the starts, on the same potential, 1 of 119 states and 1 of 15 tops were new or over 0.05 eV lower."], "states": {"on the face": {"mean_formation_energy_eV": {"from": "H2O less H2, in the gas", "rev-vdW-DF2": 0.33, "RPBE": 0.74, "BEEF-vdW": 0.57, "r²SCAN+rVV10": 0.44, "range": "0.41 eV, 79% of their mean size", "signs": "agree"}, "in_rev-vdW-DF2": {"depth_Å": -1.33, "height_over_the_clean_face's_outermost_atoms_Å": 1.18, "nearest_neighbours_Å": {"Co": [1.77, 1.8, 1.8]}, "nearest_other_guest_Å": 2.44, "bader_charge_e": -0.67, "largest_move_of_a_film_atom_Å": 0.16, "strain_energy_of_the_film_without_its_guests_on_the_structures_mesh_eV": 0.46, "change_of_the_cell's_moment_μB": -8.3, "wavenumbers_cm-1": "482 537 626", "it_and_its_neighbours_Å": "O 0.00 0.00 1.18; Co 1.26 -0.73 0.16; Co -1.22 -0.74 0.08; Co 0.03 1.43 0.08; O 1.16 -2.21 1.20; O -1.22 -3.58 1.27; O -1.22 2.11 1.18; O -2.44 0.00 1.18; O -3.59 -2.21 1.20; O 2.49 0.10 1.20"}}, "shallow": {"energy_over_that_on_the_face_eV": {"rev-vdW-DF2": 0.75, "RPBE": 0.75, "BEEF-vdW": 0.57, "r²SCAN+rVV10": 0.09, "range": "0.66 eV, 122% of their mean size", "signs": "agree"}, "in_rev-vdW-DF2": {"depth_Å": 1.4, "height_over_the_clean_face's_outermost_atoms_Å": -0.84, "nearest_neighbours_Å": {"Co": [1.86, 1.87, 1.88, 2.03]}, "nearest_other_guest_Å": 2.68, "bader_charge_e": -0.95, "largest_move_of_a_film_atom_Å": 1.21, "strain_energy_of_the_film_without_its_guests_on_the_structures_mesh_eV": 2.47, "change_of_the_cell's_moment_μB": -8.4, "wavenumbers_cm-1": "388 409 498", "it_and_its_neighbours_Å": "O 0.00 0.00 -0.84; Co -0.02 -1.48 -1.97; Co -1.29 0.76 -1.96; Co 1.28 0.77 -1.97; Co -0.25 0.26 1.16; O -2.63 -1.38 1.24; O 2.52 -2.78 1.32; O -1.09 -3.65 1.20; O 1.47 0.67 1.30; O 0.08 -1.49 1.41; O -1.84 1.07 1.45"}}, "deep": {"energy_over_that_on_the_face_eV": {"rev-vdW-DF2": 1.01, "RPBE": 1.1, "BEEF-vdW": 1.02, "r²SCAN+rVV10": 0.79, "range": "0.31 eV, 32% of their mean size", "signs": "agree"}, "in_rev-vdW-DF2": {"depth_Å": 2.73, "height_over_the_clean_face's_outermost_atoms_Å": -2.84, "nearest_neighbours_Å": {"Co": [1.88, 1.9, 1.9, 1.91, 1.93, 1.93]}, "nearest_other_guest_Å": 4.35, "bader_charge_e": -1.06, "largest_move_of_a_film_atom_Å": 0.37, "strain_energy_of_the_film_without_its_guests_on_the_structures_mesh_eV": 1.55, "change_of_the_cell's_moment_μB": -7.3, "wavenumbers_cm-1": "455 463 498", "it_and_its_neighbours_Å": "O 0.00 0.00 -2.84; Co 1.38 -0.80 -1.84; Co 0.01 1.56 -1.76; Co -1.35 -0.79 -1.76; Co -1.31 0.75 -4.01; Co 1.34 0.75 -4.00; Co 0.02 -1.54 -4.00; O 2.34 -2.83 1.30; O -3.66 2.11 1.33; O 0.16 1.30 1.31; O -1.05 -0.79 1.31; O 1.38 3.49 1.35; O 3.62 -0.61 1.30"}}}, "barriers": {"rates": "By transition-state theory for one atom, at kT/h over the highest in free energy of the top and the two states, with no tunnelling or count of equivalent paths. Only that atom vibrates, harmonically and as in rev-vdW-DF2, with modes under 50 cm⁻¹ raised to that. At a top it has the two modes across its own motion.", "°C": [200, 300, 400], "from the face to the shallow state": {"route": "PET-MAD's route has 5 saddles, of which DFT tried the highest 3. DFT tried the tops of 3 routes.", "inward": {"barrier_eV": {"rev-vdW-DF2": 1.95, "RPBE": 2.0, "BEEF-vdW": 1.75, "r²SCAN+rVV10": 1.42, "range": "0.58 eV, 33% of their mean size"}, "rev-vdW-DF2_zero_point_change_to_the_top_eV": -0.05, "rev-vdW-DF2_prefactor_at_300_°C_per_s": "1.2e+13", "log10_rate_constant_per_s": {"rev-vdW-DF2": [-7.2, -3.6, -1.0], "RPBE": [-7.7, -4.0, -1.4], "BEEF-vdW": [-5.1, -1.9, 0.4], "r²SCAN+rVV10": [-1.5, 1.1, 2.9], "range": [6.2, 5.1, 4.3]}}, "outward": {"no_single_barrier_or_rate": "On PET-MAD the route passes a minimum 0.3 eV under this state, at a depth of 0.9 Å, from which it has to climb 1.5 eV. If it is that deep, it would hold the atom, and the top's height wouldn't give the time that this way takes.", "top_over_this_state_eV": {"rev-vdW-DF2": 1.2, "RPBE": 1.25, "BEEF-vdW": 1.18, "r²SCAN+rVV10": 1.33, "range": "0.15 eV, 12% of their mean size"}}, "top_in_rev-vdW-DF2": {"depth_Å": 0.4, "height_over_the_clean_face's_outermost_atoms_Å": -0.14, "nearest_neighbours_Å": {"Co": [1.88, 1.89, 1.92, 1.93]}, "nearest_other_guest_Å": 2.54, "bader_charge_e": -0.91, "largest_move_of_a_film_atom_Å": 1.36, "strain_energy_of_the_film_without_its_guests_on_the_structures_mesh_eV": 2.81, "change_of_the_cell's_moment_μB": -7.5, "wavenumbers_cm-1": "391 420", "it_and_its_neighbours_Å": "O 0.00 0.00 -0.14; Co 0.61 1.76 0.12; Co -0.79 -1.03 1.24; Co 1.87 -0.39 0.03; Co 0.57 0.22 -1.97; O 0.36 -3.92 1.21; O 1.87 1.00 1.25; O -2.03 0.30 1.46; O -2.88 -1.93 1.26; O -0.57 2.40 1.31; O 1.53 -1.70 1.24"}, "minima_on_its_two_sides_in_rev-vdW-DF2": {"outer": {"is": "with one of the film's atoms moved by over 1.5 Å", "depth_Å": 0.16, "eV_against_the_top_on_the_structures_mesh": -0.12}, "inner": {"is": "shallow", "depth_Å": 0.79, "eV_against_the_top_on_the_structures_mesh": -0.91}}}, "from the shallow state to the deep state": {"route": "PET-MAD's route has 4 saddles, of which DFT tried the highest 4. DFT tried the tops of 3 routes.", "inward": {"no_single_barrier_or_rate": "On PET-MAD the route passes a minimum 0.4 eV under this state, at a depth of 0.9 Å, from which it has to climb 1.3 eV. If it is that deep, it would hold the atom, and the top's height wouldn't give the time that this way takes.", "top_over_this_state_eV": {"rev-vdW-DF2": 1.56, "RPBE": 1.53, "BEEF-vdW": 1.73, "r²SCAN+rVV10": 2.19, "range": "0.66 eV, 38% of their mean size"}}, "outward": {"barrier_eV": {"rev-vdW-DF2": 1.29, "RPBE": 1.18, "BEEF-vdW": 1.28, "r²SCAN+rVV10": 1.48, "range": "0.30 eV, 23% of their mean size"}, "rev-vdW-DF2_zero_point_change_to_the_top_eV": 0.0, "rev-vdW-DF2_prefactor_at_300_°C_per_s": "6.0e+12", "log10_rate_constant_per_s": {"rev-vdW-DF2": [-0.9, 1.5, 3.2], "RPBE": [0.3, 2.5, 4.0], "BEEF-vdW": [-0.8, 1.6, 3.3], "r²SCAN+rVV10": [-3.0, -0.2, 1.7], "range": [3.3, 2.7, 2.3]}}, "top_in_rev-vdW-DF2": {"depth_Å": 2.07, "height_over_the_clean_face's_outermost_atoms_Å": -2.07, "nearest_neighbours_Å": {"Co": [1.74, 1.75, 1.75, 1.94, 2.16]}, "nearest_other_guest_Å": 3.6, "bader_charge_e": -0.95, "largest_move_of_a_film_atom_Å": 0.34, "strain_energy_of_the_film_without_its_guests_on_the_structures_mesh_eV": 2.34, "change_of_the_cell's_moment_μB": -9.8, "wavenumbers_cm-1": "663 674", "it_and_its_neighbours_Å": "O 0.00 0.00 -2.07; Co -0.04 -1.74 -1.89; Co 1.48 0.90 -1.90; Co -1.50 0.87 -1.90; Co -0.02 0.01 -4.01; Co 0.05 -0.03 0.10; O -0.17 2.92 1.30; O -2.48 1.43 1.32; O 1.31 0.61 1.23; O 0.13 -1.44 1.23; O -1.13 -3.63 1.32; O -2.61 -1.31 1.30"}, "minima_on_its_two_sides_in_rev-vdW-DF2": {"outer": {"is": "shallow", "depth_Å": 1.42, "eV_against_the_top_on_the_structures_mesh": -1.48}, "inner": {"is": "deep", "depth_Å": 2.68, "eV_against_the_top_on_the_structures_mesh": -0.49}}}}, "doubts": ["Some of these results are doubtful; see the notes after them."], "notes_on_the_results": {"doubts": ["The top before the shallow state isn't on PET-MAD's lowest route, which gave none in DFT, so it may be too high. A self-consistent calculation didn't converge.", "The top before the shallow state may be too high, as another route couldn't be settled in DFT. The search hadn't ended after 53 DFT calculations.", "The top before the shallow state is mainly a motion of other atoms than the one that goes in, so its prefactors are rough.", "The top before the deep state may be too high, as another route couldn't be settled in DFT. Its proposed saddle didn't converge."]}, "run_times": ["rev-vdW-DF2 single points on a crystal at several volumes in VASP (2 atoms): 432 s on 16 vCPUs (AMD EPYC).", "RPBE single points on a crystal at several volumes in VASP (2 atoms): 76 s on 16 vCPUs (AMD EPYC).", "BEEF-vdW single points on a crystal at several volumes in VASP (2 atoms): 399 s on 16 vCPUs (AMD EPYC).", "r²SCAN+rVV10 single points on a crystal at several volumes in VASP (2 atoms): 214 s on 16 vCPUs (AMD EPYC).", "a search with the learned potential PET-MAD, 8 runs (54 to 61 atoms): 23 to 5,620 s each on 16 vCPUs (AMD EPYC, Intel Xeon).", "rev-vdW-DF2 relaxation of a slab in VASP, with the learned potential PET-MAD choosing the steps, 18 runs (54 to 61 atoms): 1,982 to 10,778 s each on 16 vCPUs (AMD EPYC, Intel Xeon).", "rev-vdW-DF2 single point on a slab in VASP, with Bader's charges by critic2, 9 runs (54 to 61 atoms): 1,948 to 4,687 s each on 16 vCPUs (AMD EPYC, Intel Xeon).", "RPBE, BEEF-vdW and r²SCAN+rVV10 single points on a slab in VASP, 6 runs (54 to 61 atoms): 6,927 to 17,998 s each on 16 vCPUs (AMD EPYC, Intel Xeon).", "rev-vdW-DF2 test for spin, force constants of a guest, and single point without it in VASP, 5 runs (61 atoms): 3,678 to 4,862 s each on 16 vCPUs (AMD EPYC, Intel Xeon).", "rev-vdW-DF2 search for a saddle in VASP, with the learned potential PET-MAD choosing the steps, 19 runs (61 atoms): 3,968 to 10,196 s each on 16 vCPUs (AMD EPYC, Intel Xeon).", "rev-vdW-DF2 band between two minima in VASP, with the learned potential PET-MAD choosing the steps, 3 runs (61 atoms): 7,063 to 29,005 s each on 32 vCPUs (AMD EPYC, Intel Xeon).", "rev-vdW-DF2 relaxations from a saddle's two sides in VASP, with the learned potential PET-MAD choosing the steps, 3 runs (61 atoms): 12,212 to 19,082 s each on 16 vCPUs (AMD EPYC, Intel Xeon).", "rev-vdW-DF2 relaxation of a molecule, and its single points in four functionals, in VASP, 2 runs (2 to 3 atoms): 132 to 209 s each on 16 vCPUs (AMD EPYC)."]}